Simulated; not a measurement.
{"formula": "TlAgPuS3", "space_group": "Cmcm", "property": "magnetic ordering temperature, exchange couplings and magnons", "method": {"name": "r²SCAN fit to collinear orders' energies, with a classical Monte Carlo", "program": "The DFT code and UppASD 6.0.2", "known_error": "Our tests had too few crystals with such spins to give its error."}, "notes": ["These values belong to the calculated collinear order, which may well not be the real one, and another order would have others.", "The couplings are from the energies of collinear orders, with the relaxed crystal held. 12 runs were made, in cells of up to 24 atoms. The k-meshes have 32 to 80 points.", "The Curie–Weiss temperature is much rougher than an ordering temperature, and can have the wrong sign where couplings compete.", "With the same couplings, quantum spins S would have mean-field and Curie–Weiss temperatures (S + 1)/S times as large as these classical ones.", "The remaining notes are on the crystal's structure and ground state.", "A partly filled 5f shell has several states in r²SCAN, and a calculation can end in one that is up to 0.1 eV per atom above the lowest, with another gap and another ranking of the magnetic orders.", "r²SCAN puts the filled 5f levels of plutonium too high and the empty ones too low, so the real gap may be much wider than r²SCAN's.", "r²SCAN can choose the wrong magnetic order, or give one to a crystal that really has none."], "caution": "Some of these results are doubtful; see the notes after them.", "values": {"curie_temperature_K": null}, "structure": {"cell": {"a": 4.103, "b": 13.778, "c": 10.589}, "sites": [["Tl", "4c", 0, 0.2727, 0.25], ["Ag", "4c", 0, 0.5657, 0.25], ["Pu", "4a", 0, 0, 0], ["S", "4c", 0, 0.9461, 0.25], ["S", "8f", 0, 0.3734, 0.5318]], "relaxed_in": "r²SCAN", "starting_structure": "a calculated one from the Open Quantum Materials Database"}, "ground_state": {"method": "r²SCAN", "program": "dft", "energy_above_hull_meV_per_atom": 0, "magnetic_order": "ferromagnetic", "kind_of_order_is_decided_in_this_method": false}, "notes_on_the_results": {"notes": ["Because of the f moments of Pu, none of the figures below is given as a value.", "They are fitted to E = −Σ J e·e over pairs of unit vectors, so a positive J favours parallel spins. There are 4 couplings, out to 7.2 Å, which take in those of longer bonds. The model lacks a coupling between spins two steps apart along a row of neighbours, at 8.2 Å, which no order in a merely doubled cell can show. The fit misses the energies by 0.42 meV per spin, where those energies span 34 meV per spin. So large a misfit could hide weak couplings that matter, so the results are rough. The spins are Pu 4.0 μB, by the orders' net moments. Spin–orbit coupling is left out, and the functional describes the f moments of Pu badly, so what follows may be far from the truth.", "The chief couplings in meV, each with the first atom's number of such neighbours: Pu–Pu +9.9 (2 at 4.10 Å), +6.8 (2 at 5.29 Å), +0.46 (4 at 6.70 Å), +0.25 (4 at 7.19 Å).", "All of one atom's couplings add up to: Pu +36.2 meV.", "In the model this order is stable against every small turn, so no spiral, canting or other order lies lower. But the coupling that the model lacks, two steps along a row, can turn such an order into a spiral, and usually lowers the ordering temperature. So a spiral isn't ruled out for the crystal.", "In a classical Monte Carlo (UppASD) it orders at 81 K, against 140 K in mean field. The Curie–Weiss temperature is +140 K for these classical spins.", "Magnons, by UppASD's linear spin-wave theory without anisotropy: their band is 34 meV wide, and the stiffness D of ħω = Dq² is 49 meV Å², the geometric mean of three principal values that run from 12 to 110. That is an exchange stiffness A of 0.52 pJ/m.", "The remaining notes are on the crystal's structure and ground state.", "The ground state's moments on plutonium are the spins alone, without the orbital moments that spin–orbit coupling brings. The real moments on plutonium, and their order, may be quite different, or they may vanish.", "The magnetic order is undecided, since the lowest states are too close to rank with confidence.", "The gap depends on the order: in r²SCAN and on the same k-points, another state, with opposed spins and no net moment, has a gap that is 0.05 eV wider."]}, "run_times": {"this_property": ["r²SCAN single point, 11 runs (spin-polarised): from 26 s (24 atoms, 40 k-points) to 3.8 min (24 atoms, 32 k-points) on 16 vCPUs, summing to 14 min.", "r²SCAN single point (12 atoms, 80 k-points, spin-polarised): 86 s on 4 vCPUs (Intel Xeon).", "UppASD, classical Heisenberg Monte Carlo temperature scan with the model's ground state and spin waves (2 spins and 12 couplings per cell, supercells of some thousands of spins): 17 s on 16 vCPUs (AMD EPYC).", "Together these used 3.9 vCPU-hours."]}}